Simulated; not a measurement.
{"formula": "C11H12ClN", "space_group": "P2_1", "property": "refractive index and optical absorption", "method": {"name": "r²SCAN+rVV10 by independent particles, moved to HSE06's gap, without excitons, local fields, phonons or spin–orbit coupling", "program": "dft", "known_error": "In our tests on three crystals of molecules or rare-gas atoms the refractive index was 6 to 9% too high, partly because their relaxed cells are denser than the measured ones."}, "notes": ["Local fields, which are strong in a molecule or a molecular ion, would lower the index most along its bonds, and can halve the birefringence.", "The onsets rest on HSE06's gap, which is too narrow in such crystals, and leave out excitons, which lower a real edge and so take back much of that error, or reverse it. In our two tests, that gap lay 0.3 and 0.4 eV above the measured edge of absorption.", "Coordinates of k are in the reciprocal axes of the conventional cell.", "The remaining notes are on the crystal's structure and ground state.", "In a crystal of molecules, the gap in r²SCAN+rVV10 was typically 35 to 45% narrower than by G₀W₀ in our tests."], "structure": {"cell": {"a": 5.212, "b": 9.293, "c": 9.864, "beta": 98.89}, "sites": [["C", "2a", -0.0034, 0, 0.0713], ["C", "2a", 0.0578, 0.9972, 0.2113], ["C", "2a", 0.0846, 0.9229, 0.8443], ["C", "2a", 0.1449, 0.9206, 0.9889], ["C", "2a", 0.2332, 0.8483, 0.7648], ["C", "2a", 0.266, 0.9119, 0.2751], ["C", "2a", 0.3609, 0.8374, 0.0528], ["C", "2a", 0.3675, 0.237, 0.7365], ["C", "2a", 0.4157, 0.8326, 0.1991], ["C", "2a", 0.4488, 0.7681, 0.8271], ["C", "2a", 0.4892, 0.2625, 0.0324], ["H", "2a", 0.0565, 0.5576, 0.7254], ["H", "2a", 0.0802, 0.4857, 0.2038], ["H", "2a", 0.1667, 0.563, 0.978], ["H", "2a", 0.1398, 0.1927, 0.551], ["H", "2a", 0.1848, 0.8511, 0.6538], ["H", "2a", 0.188, 0.2603, 0.7763], ["H", "2a", 0.2791, 0.3569, 0.5535], ["H", "2a", 0.3045, 0.9105, 0.3863], ["H", "2a", 0.3226, 0.1996, 0.9877], ["H", "2a", 0.4143, 0.1239, 0.7584], ["H", "2a", 0.4341, 0.2092, 0.2358], ["H", "2a", 0.46, 0.2055, 0.5419], ["N", "2a", 0.3086, 0.2506, 0.5849], ["Cl", "2a", 0.2136, 0.5741, 0.4787]], "relaxed_in": "r²SCAN+rVV10", "starting_structure": "a measured one from the Crystallography Open Database"}, "values": {"refractive_index_at_long_wavelengths": 1.83, "electronic_permittivity": 3.34, "refractive_index_at_589_nm": 1.89, "refractive_index_at_589_nm_by_polarisation": {"along b": 1.75, "perpendicular to the bc plane": 1.84, "along c": 2.08}, "birefringence_at_long_wavelengths": 0.276, "birefringence_at_589_nm": 0.328, "abbe_number": 16, "onset_of_direct_absorption_at_1_per_μm_eV": 3.82, "onset_above_band_gap_eV": 0.01, "onset_of_direct_absorption_at_10_per_μm_eV": 3.94, "direct_absorption_at_589_nm_per_μm": 0, "efficiency_of_an_ideal_solar_cell_0.5_μm_thick_by_direct_absorption_percent": 0.2}, "ground_state": {"method": "r²SCAN+rVV10", "program": "dft", "energy_above_hull_meV_per_atom": 131, "magnetic_order": "none"}, "notes_on_the_results": {"notes": ["Every transition is moved up by 0.67 eV, which makes the least direct gap 3.82 eV, as in HSE06. That is also its band gap, to within 0.02 eV.", "The transition across r²SCAN+rVV10's least direct gap, at the zone-boundary point k = (0, 0, 0.5), is weak: its Kane energy 2|p|²/m is 0.57 eV, as a mean over polarisations. That is summed over the 2 transitions within about 0.03 eV of the lowest. The first transition at that point whose mean Kane energy is 1 eV or more lies 0.42 eV higher.", "Some polarisation reaches 1 per μm at 3.82 eV, and at 4.05 eV all of them do, a spread of 0.23 eV. The first polarisation lies at 39° from a and the last at 24° from c, 84° apart.", "Up to 11 eV, the mean ε₂, smoothed by 0.1 eV, has peaks of 2.9 at 4.2 eV, 12 at 5.0 eV, 2.7 at 5.8 eV and 1.8 at 7.4 eV."]}, "run_times": {"this_property": ["HSE06 single point with band energies (50 atoms, 12 k-points, bands at 7 k-points): 29 s on 16 vCPUs (AMD EPYC).", "r²SCAN+rVV10 single point with independent-particle optics (50 atoms, 45 k-points, 185 bands, k·p interpolation between the k-points): 46 s on 16 vCPUs (AMD EPYC).", "r²SCAN+rVV10 single point with independent-particle optics (50 atoms, 45 k-points, 1 k-point for the optics, 69 empty bands): 29 s on 16 vCPUs (AMD EPYC).", "Together these used 28 vCPU-minutes."]}}